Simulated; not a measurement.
{"formula": "VNiPd6", "space_group": "P4/mmm", "property": "plasma frequency and Fermi velocity", "method": {"name": "r²SCAN", "program": "The DFT code and BoltzTraP2 26.3.1", "known_error": "In our tests on 28 metals, its plasma frequencies missed the measured ones by 13% in the median and were mostly too high, most of all in the magnets Fe and FeSn, at 1.7 and 2.6 times the measured."}, "notes": ["BoltzTraP2 interpolated the bands from 585 irreducible k-points. The sums over the Fermi surface are at 300 K, without spin–orbit coupling. The plasma frequency is Drude's, unscreened. All electrons are taken to have one mean free path λ, which isn't calculated. Correlations that make electrons heavier are left out.", "These are the figures of the magnetic order that is given, and can change much with that order.", "The remaining notes are on the crystal's structure and ground state.", "r²SCAN can give a metal moments that are too large, or that the real one lacks, and can choose the wrong order."], "values": {"plasma_frequency_eV": 3.4, "rms_fermi_velocity_1e5_m_per_s": 2.61, "resistivity_times_mean_free_path_1e-16_ohm_m2": 12.5, "lowest_plasma_frequency_eV": 2.66, "highest_plasma_frequency_eV": 3.71, "resistivity_times_mean_free_path_along_best_axis_1e-16_ohm_m2": 10.7, "resistivity_times_mean_free_path_along_worst_axis_1e-16_ohm_m2": 19.2}, "structure": {"cell": {"a": 5.455, "c": 3.848}, "sites": [["V", "1a", 0, 0, 0], ["Ni", "1c", 0.5, 0.5, 0], ["Pd", "2f", 0, 0.5, 0], ["Pd", "4k", 0.2478, 0.2478, 0.5]], "relaxed_in": "r²SCAN", "starting_structure": "a calculated one from the Alexandria database"}, "ground_state": {"method": "r²SCAN", "program": "dft", "energy_above_hull_meV_per_atom": 29, "magnetic_order": "antiferromagnetic"}, "notes_on_the_results": {"notes": ["The plasma frequency is 3.71 eV in the ab plane and 2.66 along c, with a root mean square of 3.40. On their own k-mesh, these sums have 0.93 states per eV and atom at the Fermi level.", "The resistivity times λ is 10.7 × 10⁻¹⁶ Ω m² in the ab plane and 19.2 along c, with a harmonic mean of 12.5."]}, "run_times": {"this_property": ["r²SCAN single point with band energies, 12 runs (16 atoms, 392 k-points, spin-polarised): from 40 s (bands at 48 k-points) to 80 s (bands at 195 k-points) on 16 vCPUs (AMD EPYC), summing to 12 min.", "BoltzTraP2, band interpolation and Boltzmann transport, 4 runs (16 atoms, 30 bands): from 5 s (48 irreducible k-points) to 9 s (585 irreducible k-points) on 4 vCPUs (Intel Xeon), summing to 25 s.", "Together these used 3.2 vCPU-hours."]}}